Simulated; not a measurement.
{"formula": "Ba2(O2)F2", "space_group": "C2/m", "property": "lattice thermal conductivity", "of": {"temperature_K": 600}, "method": {"name": "the phonons' Boltzmann equation with three-phonon, four-phonon and isotope scattering, and wave-like tunnelling between branches, on forces from r²SCAN", "program": "The DFT code, phono3py 4.13 and FourPhonon 1.3, with our own scripts for the force constants", "known_error": "In our tests near 300 K, some in PBEsol, crystals that were too anharmonic for this method or had imaginary modes came out at 0.3 to 4 times the measured value."}, "notes": ["The crystal is taken as perfectly ordered, and any mixing of its elements on one kind of site, as in a solid solution, would usually lower the conductivity, and greatly if their masses differ widely.", "Wavevectors q are in the reciprocal axes of the conventional cell.", "The remaining notes are on the crystal's structure and ground state.", "The gap in r²SCAN is typically 20 to 30% too narrow, by our tests."], "caution": "Some of these results are doubtful; see the notes after them.", "structure": {"cell": {"a": 6.903, "b": 4.712, "c": 6.966, "beta": 93.76}, "sites": [["Ba", "4i", 0.1976, 0, 0.7599], ["O", "4g", 0, 0.342, 0], ["F", "4i", 0.1824, 0, 0.3742]], "relaxed_in": "r²SCAN", "starting_structure": "a calculated one from the Open Quantum Materials Database"}, "values": {"conductivity_W_per_m_K": null}, "ground_state": {"method": "r²SCAN", "program": "dft", "energy_above_hull_meV_per_atom": 43, "magnetic_order": "none"}, "notes_on_the_results": {"notes": ["The conductivity isn't settled, since in displacements as large as thermal motion's at 600 K the cubic forces are 34.8% of the harmonic ones, and we trust force constants of the lattice at rest only up to 30%. The fitted force constants give no imaginary phonon.", "Its phonons' widths are on average 63.7% of their frequencies, counting none as over 100%, where we trust this perturbation theory only up to 8%. Without four-phonon scattering, whose calculated rates are unsure once they are so high, the mean width would be 16.3%. The solution itself came to 0.35 W/(m K), as a mean over directions. That and the figures below may be far off, and count as no values. In our tests, crystals that were too anharmonic mostly came out at 0.4 to 0.9 times their measured conductivities, but CuI at 4 times. The force constants were fitted to the forces in 244 randomly displaced supercells, with Born charges found by perturbation theory with r²SCAN.", "By direction, the solution came to 0.26 W/(m K) along a, 0.48 along b and 0.29 along c, and its principal values are 0.23, 0.33 and 0.48. The lowest lies 36° from a.", "The heat capacity is 2.13 MJ/(m³ K). In displacements as large as classical thermal motion's, the cubic forces are 35% of the harmonic ones. The strongest bonds set that figure, which says little of a loosely held atom. Over all the modes, most of which carry little heat, the phonons' widths are on average 63.7% of their frequencies, and would be 16.3% without four-phonon scattering. Four-phonon collisions make 57% of the scattering of those that carry the heat.", "Half of the heat is carried by phonons below 144 cm⁻¹, and nine tenths below 325, in a spectrum that reaches 882 and whose widest gap runs from 376 to 880. Half is carried by free paths of over 0.20 nm, in modes that hold 4.8% of the heat capacity. Half is carried by phonons that are faster than 1.8 km/s, and half by those that live longer than 0.13 ps. These medians follow whichever modes still carry the heat, so more scattering can raise them. Those figures are of the mean over directions. In the worst one, half of the heat is carried by modes that hold 1.9% of the heat capacity, and the carriers' velocities have a median component that way of 1.4 km/s, and their lifetimes a median of 0.14 ps. In the best, those are 3.6%, 1.2 km/s and 0.11 ps.", "By frequency, in steps of 50 cm⁻¹ from zero, the shares of the heat are 17, 24, 11, 12, 14, 8 and 11%, with 3% above 350. By branch, counted from the lowest at each wavevector, the first 6 carry 1, 20, 8, 13, 3 and 1%, and the other 12 together 53%.", "These are the 8 modes with the largest shares of the heat on this mesh of 2,106 wavevectors, each with its number of equivalent wavevectors, its frequency, speed and lifetime, and their joint share: branch 2 at q = (1/9, 0, 1/9), ×2, 20 cm⁻¹, 2.5 km/s, 2.7 ps, 1.4%; branch 3 at q = (1/9, 0, 1/9), ×2, 35 cm⁻¹, 4.3 km/s, 0.81 ps, 1.3%; branch 2 at q = (1/9, 0, 0), ×2, 11 cm⁻¹, 2.2 km/s, 1.5 ps, 0.7%; branch 17 at q = (0, 0, 1/9), ×2, 359 cm⁻¹, 8.7 km/s, 0.16 ps, 0.7%; branch 2 at q = (0, 0, 1/9), ×2, 12 cm⁻¹, 2.1 km/s, 1.4 ps, 0.6%; branch 3 at q = (0, 0, 1/9), ×2, 24 cm⁻¹, 4.5 km/s, 0.31 ps, 0.6%; branch 2 at q = (0, 0, 2/9), ×2, 23 cm⁻¹, 2.0 km/s, 1.8 ps, 0.5%; branch 2 at q = (5/9, 0, 1/9), ×2, 58 cm⁻¹, 2.0 km/s, 2.1 ps, 0.5%. The modes nearest Γ also stand for the longer waves that the mesh misses, so their shares, and those of the lowest frequencies, depend on the mesh. The four-phonon rates are sampled at random, so the lifetime and share of a mode that is scattered mostly that way can be far off.", "It would be the same with one isotope of each element, and the same by relaxation times, which treat every collision as resisting the flow. Tunnelling between modes gives 82% of it, or 0.28 W/(m K), which is left out of the shares of the heat above. In grains of 100 nm, whose walls scatter every phonon, it is 0.35 W/(m K), or 100% as much. That includes 0.28 W/(m K) of tunnelling, which was calculated again with the walls' scattering added to the modes' widths. Of the heat in those grains, tunnelling aside, half is carried below 145 cm⁻¹ and nine tenths below 325, and the lowest three branches carry 29%. With tunnelling, the conductivity within such a grain is 0.26 W/(m K) along a, 0.48 along b and 0.29 along c. Tunnelling isn't calculated again for the mean value with one isotope of each element, but is held at 0.28 W/(m K). No value is given without four-phonon scattering, since it came out over three times as high or unphysical, as can happen where a mode has almost no three-phonon decay on the mesh.", "By the fitted force constants, the lowest optical mode at Γ is 66 cm⁻¹, moving the atoms mostly along b, with 78% of its kinetic energy on Ba and 16% on O; and the lowest mode of the waves that double the cell, at q = (0, 0, 1/2), is 40 cm⁻¹, moving the atoms mostly along b, with 73% of its kinetic energy on Ba, 14% on O and 13% on F. Under 40 cm⁻¹ the fit can be off by tens of cm⁻¹, and can hide a weak instability. A mode can be low because its atoms are heavy, so these shares needn't show which atom is held most loosely.", "At 600 K its phonons are strongly damped. Heat then also shifts their frequencies, which is left out, and can change the value by a third or more.", "A separate calculation of its harmonic spectrum, by frozen waves, found no imaginary mode at its own wavevectors.", "The remaining notes are on the crystal's structure and ground state.", "Another structure of this formula, one from OQMD in space group C2/m too but with its atoms arranged differently, lies 25 meV per atom below the crystal."]}, "run_times": {"this_property": ["Drawing of randomly displaced supercells: 1 s on 4 vCPUs (AMD EPYC).", "r²SCAN single point, 248 runs: from 4 s (18 atoms, 6 k-points) to 17 s (30 atoms, 12 k-points) on 4 vCPUs (AMD EPYC), summing to 36 min.", "r²SCAN DFPT permittivity and Born charges with their ground state (6 atoms, 96 k-points, further k-points of its own for the field's response): 8 s on 16 vCPUs (AMD EPYC).", "phono3py and FourPhonon, phonon Boltzmann transport with three-phonon scattering and randomly sampled four-phonon processes, after a fit of force constants to given forces (6 atoms, 2,106 three-phonon q-points): 6.2 min on 16 vCPUs (AMD EPYC).", "Together these used 4.1 vCPU-hours."]}}